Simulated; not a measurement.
{"material": "amorphous Be₀.₆Ti₀.₄O₁.₄ on 4H-SiC", "family": "amorphous insulators on GaN and silicon carbide", "design": {"channel": "4H-SiC", "host": "Be", "guest": "Ti", "share": 0.4, "nitrogen": 0}, "what": "one periodic stack of amorphous Be₀.₆Ti₀.₄O₁.₄ and 4H-SiC(0001), with two interfaces", "formula": "Be29Ti19C120H24O79Si120", "method": "Quenched from the melt with the learned potential PET-MAD, and partly relaxed in r²SCAN with the channel's inner planes held. The barriers use this stack's line-up, HSE06 edges for the channel, and dielectric-dependent PBE0 edges for the vibrating glass. The channel is two mirrored halves, whose backs are capped with hydrogen and face each other across a gap.", "check_against_measurements": {"summary": "Barriers for holes were compared with 18 photoemission values from three groups, mostly of simple oxides on GaN. A change of insulator within one group's values was 0.63 eV off, against 1.03 eV for predicting no change, but among the metal oxides alone it was hardly better than predicting no change. Barriers for electrons failed the same check (1.6 eV off, no better than no change), and oxynitrides, the interface's own dipole and the other properties are unchecked.", "properties": {"barrier for holes": {"bar": "missed, with an error in a change of 0.63 eV, where 0.5 was allowed and predicting no change gives 1.03", "least_change_taken_as_resolved": "0.65 eV"}}, "failed": {"barrier for electrons": "an error in a change of 1.63 eV, against a bar of 0.50 and 1.60 for predicting no change"}}, "known_limit": "Against 12 measured cases on GaN and SiC, ten of this method's conduction edges were within about 0.8 eV, as often high as low. MgO's was about 3 eV too low, and that of an oxide of Al and Ti 1.5 eV too high. So a change in the barrier for electrons between insulators was no better than predicting none.", "caveats": ["By our own rule, a cell is partly crystallised if its cations' strongest Bragg peak is over half a perfect crystal's. Glassy ones have 0.15 to 0.4 of it, and some lie between.", "The hybrid's gaps of these glasses can miss those of real films by about 2 eV either way. Silica's is 9.9 eV against a measured 8.9 (Afanas'ev and Stesmans, 2000), and MgO's barriers on GaN are 2.3 eV for holes and 0.1 for electrons, against a measured 1.2 and 2.8 (Supardan and colleagues, 2019)."], "quench_ps": 14.4, "partly_crystallised": false, "strongest_bragg_peak_of_the_cations": 0.169, "barriers_ev": {"electrons": -0.021, "holes": 2.146}, "r2scan_gap_at_one_k_point_ev": 1.926, "largest_force_left_ev_angstrom": 0.067, "structure_from_learned_potential": {"lattice_angstrom": [[9.228, 5.328, 0.0], [-9.228, 5.328, 0.0], [0.0, 0.0, 43.837]], "sites_fractional": [["Si", 0.9986, 0.5017, 0.6236], ["Si", 0.1622, 0.8328, 0.6254], ["Si", 0.995, 0.0029, 0.6249], ["Si", 0.1635, 0.3364, 0.6235], ["Si", 0.3268, 0.6655, 0.6265], ["Si", 0.3247, 0.1625, 0.6252], ["Si", 0.4954, 0.4999, 0.6283], ["Si", 0.6666, 0.8357, 0.6268], ["Si", 0.4945, 0.0019, 0.625], ["Si", 0.665, 0.3326, 0.6249], ["Si", 0.8317, 0.6625, 0.6264], ["Si", 0.827, 0.1641, 0.624], ["C", 0.1647, 0.6684, 0.6101], ["C", 0.3276, 0.9981, 0.6103], ["C", 0.1627, 0.1684, 0.6102], ["C", 0.3323, 0.5025, 0.6111], ["C", 0.4967, 0.8328, 0.6128], ["C", 0.4963, 0.3326, 0.6126], ["C", 0.665, 0.666, 0.6131], ["C", 0.8291, 0.9997, 0.6101], ["C", 0.6619, 0.166, 0.6102], ["C", 0.8306, 0.4986, 0.6102], ["C", 0.9956, 0.8336, 0.6119], ["C", 0.995, 0.3329, 0.6103], ["Si", 0.1668, 0.6673, 0.5675], ["Si", 0.3322, 0.9994, 0.5676], ["Si", 0.1661, 0.1669, 0.5675], ["Si", 0.3337, 0.5008, 0.5681], ["Si", 0.4993, 0.8329, 0.5686], ["Si", 0.4993, 0.3334, 0.5686], ["Si", 0.6664, 0.6665, 0.5689], ["Si", 0.8325, 0.9996, 0.5675], ["Si", 0.6657, 0.1665, 0.5675], ["Si", 0.8328, 0.4998, 0.5675], ["Si", 0.999, 0.8332, 0.5682], ["Si", 0.9991, 0.3332, 0.5674], ["C", 0.1667, 0.5, 0.5535], ["C", 0.3333, 0.8333, 0.5535], ["C", 0.1667, 1.0, 0.5535], ["C", 0.3333, 0.3333, 0.5535], ["C", 0.5, 0.6667, 0.5535], ["C", 0.5, 0.1667, 0.5535], ["C", 0.6667, 0.5, 0.5535], ["C", 0.8333, 0.8333, 0.5535], ["C", 0.6667, 1.0, 0.5535], ["C", 0.8333, 0.3333, 0.5535], ["C", 0.0, 0.6667, 0.5535], ["C", 0.0, 0.1667, 0.5535], ["Si", 0.1667, 0.5, 0.5103], ["Si", 0.3333, 0.8333, 0.5103], ["Si", 0.1667, 1.0, 0.5103], ["Si", 0.3333, 0.3333, 0.5103], ["Si", 0.5, 0.6667, 0.5103], ["Si", 0.5, 0.1667, 0.5103], ["Si", 0.6667, 0.5, 0.5103], ["Si", 0.8333, 0.8333, 0.5103], ["Si", 0.6667, 1.0, 0.5103], ["Si", 0.8333, 0.3333, 0.5103], ["Si", 0.0, 0.6667, 0.5103], ["Si", 0.0, 0.1667, 0.5103], ["C", 0.1667, 0.6667, 0.4959], ["C", 0.3333, 0.0, 0.4959], ["C", 0.1667, 0.1667, 0.4959], ["C", 0.3333, 0.5, 0.4959], ["C", 0.5, 0.8333, 0.4959], ["C", 0.5, 0.3333, 0.4959], ["C", 0.6667, 0.6667, 0.4959], ["C", 0.8333, 0.0, 0.4959], ["C", 0.6667, 0.1667, 0.4959], ["C", 0.8333, 0.5, 0.4959], ["C", 0.0, 0.8333, 0.4959], ["C", 0.0, 0.3333, 0.4959], ["Si", 0.1667, 0.6667, 0.4528], ["Si", 0.3333, 0.0, 0.4528], ["Si", 0.1667, 0.1667, 0.4528], ["Si", 0.3333, 0.5, 0.4528], ["Si", 0.5, 0.8333, 0.4528], ["Si", 0.5, 0.3333, 0.4528], ["Si", 0.6667, 0.6667, 0.4528], ["Si", 0.8333, 0.0, 0.4528], ["Si", 0.6667, 0.1667, 0.4528], ["Si", 0.8333, 0.5, 0.4528], ["Si", 0.0, 0.8333, 0.4528], ["Si", 0.0, 0.3333, 0.4528], ["C", 1.0, 0.5, 0.4386], ["C", 0.1667, 0.8333, 0.4386], ["C", 0.0, 0.0, 0.4386], ["C", 0.1667, 0.3333, 0.4386], ["C", 0.3333, 0.6667, 0.4386], ["C", 0.3333, 0.1667, 0.4386], ["C", 0.5, 0.5, 0.4386], ["C", 0.6667, 0.8333, 0.4386], ["C", 0.5, 1.0, 0.4386], ["C", 0.6667, 0.3333, 0.4386], ["C", 0.8333, 0.6667, 0.4386], ["C", 0.8333, 0.1667, 0.4386], ["Si", 1.0, 0.5, 0.3954], ["Si", 0.1667, 0.8333, 0.3954], ["Si", 0.0, 0.0, 0.3954], ["Si", 0.1667, 0.3333, 0.3954], ["Si", 0.3333, 0.6667, 0.3954], ["Si", 0.3333, 0.1667, 0.3954], ["Si", 0.5, 0.5, 0.3954], ["Si", 0.6667, 0.8333, 0.3954], ["Si", 0.5, 1.0, 0.3954], ["Si", 0.6667, 0.3333, 0.3954], ["Si", 0.8333, 0.6667, 0.3954], ["Si", 0.8333, 0.1667, 0.3954], ["C", 0.1667, 0.6667, 0.381], ["C", 0.3333, 0.0, 0.381], ["C", 0.1667, 0.1667, 0.381], ["C", 0.3333, 0.5, 0.381], ["C", 0.5, 0.8333, 0.381], ["C", 0.5, 0.3333, 0.381], ["C", 0.6667, 0.6667, 0.381], ["C", 0.8333, 0.0, 0.381], ["C", 0.6667, 0.1667, 0.381], ["C", 0.8333, 0.5, 0.381], ["C", 0.0, 0.8333, 0.381], ["C", 0.0, 0.3333, 0.381], ["H", 0.1667, 0.6667, 0.3566], ["H", 0.3333, 0.0, 0.3566], ["H", 0.1667, 0.1667, 0.3566], ["H", 0.3333, 0.5, 0.3566], ["H", 0.5, 0.8333, 0.3566], ["H", 0.5, 0.3333, 0.3566], ["H", 0.6667, 0.6667, 0.3566], ["H", 0.8333, 0.0, 0.3566], ["H", 0.6667, 0.1667, 0.3566], ["H", 0.8333, 0.5, 0.3566], ["H", 0.0, 0.8333, 0.3566], ["H", 0.0, 0.3333, 0.3566], ["Si", 0.0046, 0.5049, 0.0028], ["Si", 0.1661, 0.8341, 0.9989], ["Si", 0.0032, 0.0025, 0.9985], ["Si", 0.1701, 0.3432, 0.9989], ["Si", 0.3427, 0.6718, 0.0002], ["Si", 0.3316, 0.1609, 0.9982], ["Si", 0.508, 0.5026, 0.9977], ["Si", 0.6721, 0.8394, 0.0], ["Si", 0.5011, 0.9991, 0.0004], ["Si", 0.6726, 0.3352, 0.0006], ["Si", 0.8368, 0.6689, 0.0016], ["Si", 0.8387, 0.1684, 0.0001], ["C", 0.174, 0.6722, 0.0144], ["C", 0.333, 0.9985, 0.0142], ["C", 0.1696, 0.1712, 0.0121], ["C", 0.3413, 0.5038, 0.0135], ["C", 0.5054, 0.8366, 0.015], ["C", 0.5007, 0.3314, 0.0124], ["C", 0.6699, 0.6696, 0.0137], ["C", 0.8388, 0.0022, 0.0144], ["C", 0.6696, 0.1671, 0.0139], ["C", 0.8359, 0.5021, 0.0157], ["C", 0.0027, 0.8367, 0.0143], ["C", 0.0023, 0.3364, 0.0151], ["Si", 0.1686, 0.6684, 0.0575], ["Si", 0.3328, 0.9994, 0.0572], ["Si", 0.1672, 0.1676, 0.0565], ["Si", 0.3351, 0.5006, 0.0569], ["Si", 0.5008, 0.8338, 0.0577], ["Si", 0.4994, 0.3327, 0.0566], ["Si", 0.6668, 0.6672, 0.0572], ["Si", 0.8345, 0.0001, 0.0574], ["Si", 0.6672, 0.1667, 0.0573], ["Si", 0.8334, 0.5001, 0.0582], ["Si", 0.0006, 0.8344, 0.0574], ["Si", 0.0003, 0.3335, 0.0577], ["C", 0.1667, 0.5, 0.0717], ["C", 0.3333, 0.8333, 0.0717], ["C", 0.1667, 1.0, 0.0717], ["C", 0.3333, 0.3333, 0.0717], ["C", 0.5, 0.6667, 0.0717], ["C", 0.5, 0.1667, 0.0717], ["C", 0.6667, 0.5, 0.0717], ["C", 0.8333, 0.8333, 0.0717], ["C", 0.6667, 1.0, 0.0717], ["C", 0.8333, 0.3333, 0.0717], ["C", 0.0, 0.6667, 0.0717], ["C", 0.0, 0.1667, 0.0717], ["Si", 0.1667, 0.5, 0.1149], ["Si", 0.3333, 0.8333, 0.1149], ["Si", 0.1667, 1.0, 0.1149], ["Si", 0.3333, 0.3333, 0.1149], ["Si", 0.5, 0.6667, 0.1149], ["Si", 0.5, 0.1667, 0.1149], ["Si", 0.6667, 0.5, 0.1149], ["Si", 0.8333, 0.8333, 0.1149], ["Si", 0.6667, 1.0, 0.1149], ["Si", 0.8333, 0.3333, 0.1149], ["Si", 0.0, 0.6667, 0.1149], ["Si", 0.0, 0.1667, 0.1149], ["C", 0.1667, 0.6667, 0.1293], ["C", 0.3333, 0.0, 0.1293], ["C", 0.1667, 0.1667, 0.1293], ["C", 0.3333, 0.5, 0.1293], ["C", 0.5, 0.8333, 0.1293], ["C", 0.5, 0.3333, 0.1293], ["C", 0.6667, 0.6667, 0.1293], ["C", 0.8333, 0.0, 0.1293], ["C", 0.6667, 0.1667, 0.1293], ["C", 0.8333, 0.5, 0.1293], ["C", 0.0, 0.8333, 0.1293], ["C", 0.0, 0.3333, 0.1293], ["Si", 0.1667, 0.6667, 0.1723], ["Si", 0.3333, 0.0, 0.1723], ["Si", 0.1667, 0.1667, 0.1723], ["Si", 0.3333, 0.5, 0.1723], ["Si", 0.5, 0.8333, 0.1723], ["Si", 0.5, 0.3333, 0.1723], ["Si", 0.6667, 0.6667, 0.1723], ["Si", 0.8333, 0.0, 0.1723], ["Si", 0.6667, 0.1667, 0.1723], ["Si", 0.8333, 0.5, 0.1723], ["Si", 0.0, 0.8333, 0.1723], ["Si", 0.0, 0.3333, 0.1723], ["C", 1.0, 0.5, 0.1865], ["C", 0.1667, 0.8333, 0.1865], ["C", 0.0, 0.0, 0.1865], ["C", 0.1667, 0.3333, 0.1865], ["C", 0.3333, 0.6667, 0.1865], ["C", 0.3333, 0.1667, 0.1865], ["C", 0.5, 0.5, 0.1865], ["C", 0.6667, 0.8333, 0.1865], ["C", 0.5, 1.0, 0.1865], ["C", 0.6667, 0.3333, 0.1865], ["C", 0.8333, 0.6667, 0.1865], ["C", 0.8333, 0.1667, 0.1865], ["Si", 1.0, 0.5, 0.2297], ["Si", 0.1667, 0.8333, 0.2297], ["Si", 0.0, 0.0, 0.2297], ["Si", 0.1667, 0.3333, 0.2297], ["Si", 0.3333, 0.6667, 0.2297], ["Si", 0.3333, 0.1667, 0.2297], ["Si", 0.5, 0.5, 0.2297], ["Si", 0.6667, 0.8333, 0.2297], ["Si", 0.5, 1.0, 0.2297], ["Si", 0.6667, 0.3333, 0.2297], ["Si", 0.8333, 0.6667, 0.2297], ["Si", 0.8333, 0.1667, 0.2297], ["C", 0.1667, 0.6667, 0.2441], ["C", 0.3333, 0.0, 0.2441], ["C", 0.1667, 0.1667, 0.2441], ["C", 0.3333, 0.5, 0.2441], ["C", 0.5, 0.8333, 0.2441], ["C", 0.5, 0.3333, 0.2441], ["C", 0.6667, 0.6667, 0.2441], ["C", 0.8333, 0.0, 0.2441], ["C", 0.6667, 0.1667, 0.2441], ["C", 0.8333, 0.5, 0.2441], ["C", 0.0, 0.8333, 0.2441], ["C", 0.0, 0.3333, 0.2441], ["H", 0.1667, 0.6667, 0.2685], ["H", 0.3333, 0.0, 0.2685], ["H", 0.1667, 0.1667, 0.2685], ["H", 0.3333, 0.5, 0.2685], ["H", 0.5, 0.8333, 0.2685], ["H", 0.5, 0.3333, 0.2685], ["H", 0.6667, 0.6667, 0.2685], ["H", 0.8333, 0.0, 0.2685], ["H", 0.6667, 0.1667, 0.2685], ["H", 0.8333, 0.5, 0.2685], ["H", 0.0, 0.8333, 0.2685], ["H", 0.0, 0.3333, 0.2685], ["Ti", 0.7772, 0.4841, 0.697], ["O", 0.3934, 0.6013, 0.7135], ["Ti", 0.1871, 0.3752, 0.8997], ["O", 0.9869, 0.1771, 0.7064], ["Ti", 0.4988, 0.2726, 0.7815], ["O", 0.9118, 0.3974, 0.8733], ["O", 0.9202, 0.5778, 0.9188], ["O", 0.1265, 0.4996, 0.9148], ["O", 0.854, 0.1629, 0.9635], ["O", 0.1131, 0.6614, 0.8707], ["O", 0.7117, 0.0315, 0.9099], ["O", 0.9886, 0.0239, 0.6619], ["Be", 0.4833, 0.1578, 0.8508], ["O", 0.5433, 0.6783, 0.912], ["O", 0.3402, 0.9929, 0.7714], ["Be", 0.4442, 0.0954, 0.9475], ["Ti", 0.1426, 0.1843, 0.6871], ["Be", 0.9939, 0.9052, 0.8896], ["O", 0.6014, 0.4792, 0.7867], ["Be", 0.8189, 0.6594, 0.848], ["O", 0.6391, 0.0367, 0.7807], ["O", 0.9183, 0.2651, 0.7545], ["O", 0.1318, 0.0481, 0.8472], ["O", 0.1293, 0.8055, 0.7484], ["O", 0.8715, 0.6848, 0.7643], ["Be", 0.0032, 0.6642, 0.95], ["O", 0.8099, 0.1576, 0.6612], ["Be", 0.4581, 0.3335, 0.8951], ["O", 0.6095, 0.4656, 0.9073], ["O", 0.4216, 0.854, 0.9058], ["O", 0.8703, 0.5785, 0.8256], ["O", 0.3778, 0.7862, 0.7697], ["Be", 0.413, 0.4837, 0.6952], ["Be", 0.1432, 0.4895, 0.6763], ["O", 0.1367, 0.826, 0.9609], ["O", 0.1151, 0.46, 0.7114], ["Be", 0.1675, 0.9106, 0.7796], ["O", 0.1582, 0.0399, 0.7134], ["O", 0.0197, 0.5288, 0.9657], ["O", 0.4035, 0.2266, 0.8696], ["Be", 0.1675, 0.1702, 0.7777], ["O", 0.6549, 0.6049, 0.8462], ["O", 0.4839, 0.1587, 0.8145], ["O", 0.492, 0.5015, 0.6649], ["Be", 0.2644, 0.066, 0.877], ["O", 0.0378, 0.2076, 0.9138], ["O", 0.3408, 0.8401, 0.711], ["Be", 0.7453, 0.2384, 0.6783], ["O", 0.6726, 0.5021, 0.725], ["O", 0.365, 0.6857, 0.9625], ["O", 0.8778, 0.1199, 0.8554], ["Be", 0.011, 0.5288, 0.8972], ["O", 0.1671, 0.3779, 0.9632], ["Be", 0.7132, 0.5603, 0.7586], ["O", 0.6732, 0.8565, 0.9626], ["O", 0.9427, 0.797, 0.8616], ["Be", 0.9689, 0.3186, 0.7182], ["O", 0.3012, 0.6474, 0.6639], ["Ti", 0.8096, 0.9926, 0.6923], ["Ti", 0.0311, 0.3996, 0.7851], ["Be", 0.1095, 0.4698, 0.9491], ["O", 0.9001, 0.3287, 0.8188], ["O", 0.367, 0.9871, 0.8669], ["O", 0.016, 0.5175, 0.6612], ["O", 0.6267, 0.2617, 0.7584], ["Ti", 0.5443, 0.683, 0.8655], ["Ti", 0.5119, 0.8029, 0.9363], ["Be", 0.9938, 0.6436, 0.7463], ["O", 0.5377, 0.5115, 0.9609], ["O", 0.1499, 0.9848, 0.906], ["O", 0.6844, 0.3321, 0.6626], ["O", 0.4837, 0.0174, 0.662], ["Be", 0.2503, 0.5098, 0.7317], ["O", 0.474, 0.6198, 0.8146], ["Be", 0.153, 0.9867, 0.9426], ["Ti", 0.7201, 0.159, 0.7479], ["Ti", 0.3308, 0.6406, 0.7977], ["O", 0.3177, 0.1201, 0.9608], ["O", 0.3082, 0.32, 0.708], ["O", 0.3243, 0.2373, 0.7636], ["Ti", 0.0598, 0.1724, 0.8394], ["O", 0.3774, 0.8166, 0.8259], ["O", 0.1581, 0.3477, 0.6609], ["Be", 0.0189, 0.6711, 0.6759], ["O", 0.683, 0.8571, 0.6639], ["Be", 0.9529, 0.6671, 0.7949], ["O", 0.6397, 0.8661, 0.8614], ["O", 0.4264, 0.1403, 0.7143], ["Be", 0.8202, 0.2391, 0.8523], ["O", 0.6873, 0.3475, 0.9631], ["O", 0.6931, 0.0338, 0.7166], ["O", 0.2285, 0.4925, 0.7673], ["Be", 0.3248, 0.1985, 0.727], ["O", 0.1529, 0.8214, 0.6633], ["O", 0.9606, 0.6228, 0.7105], ["Ti", 0.3087, 0.7781, 0.8674], ["O", 0.3593, 0.3911, 0.9107], ["O", 0.9935, 0.5444, 0.7739], ["Be", 0.5012, 0.5207, 0.9263], ["Be", 0.0571, 0.8828, 0.8368], ["O", 0.6454, 0.1705, 0.8604], ["O", 0.8115, 0.3196, 0.7088], ["Be", 0.3669, 0.7169, 0.6968], ["Ti", 0.3401, 0.9995, 0.6886], ["O", 0.155, 0.5416, 0.8185], ["Ti", 0.0085, 0.894, 0.7371], ["O", 0.0117, 0.0027, 0.9603], ["O", 0.0776, 0.0025, 0.7712], ["O", 0.4906, 0.993, 0.9632], ["Ti", 0.8908, 0.0614, 0.9329], ["O", 0.0959, 0.2316, 0.7994], ["O", 0.8528, 0.8833, 0.7183], ["O", 0.8489, 0.6578, 0.9641], ["O", 0.0856, 0.818, 0.8082], ["O", 0.8719, 0.9332, 0.9006], ["Be", 0.5808, 0.563, 0.814], ["Be", 0.782, 0.984, 0.8788], ["Ti", 0.7372, 0.4973, 0.9369], ["Ti", 0.4598, 0.9661, 0.7966], ["O", 0.2914, 0.1347, 0.6616], ["O", 0.1726, 0.3359, 0.8596], ["O", 0.8516, 0.6415, 0.6633], ["Ti", 0.5607, 0.0578, 0.8943], ["Be", 0.3011, 0.8463, 0.7459], ["O", 0.3531, 0.6311, 0.8692], ["Ti", 0.988, 0.512, 0.8401], ["O", 0.5184, 0.1639, 0.9179]]}, "structure_after_r2scan": {"lattice_angstrom": [[9.228, 5.328, 0.0], [-9.228, 5.328, 0.0], [0.0, 0.0, 43.837]], "sites_fractional": [["Si", 0.9983, 0.4998, 0.6236], ["Si", 0.162, 0.8308, 0.6254], ["Si", 0.9945, 0.0009, 0.6248], ["Si", 0.1635, 0.3345, 0.6235], ["Si", 0.3267, 0.6634, 0.6264], ["Si", 0.3242, 0.1601, 0.6254], ["Si", 0.495, 0.4978, 0.6282], ["Si", 0.6661, 0.8335, 0.6265], ["Si", 0.4949, 0.0003, 0.6249], ["Si", 0.665, 0.331, 0.6248], ["Si", 0.8314, 0.6605, 0.6264], ["Si", 0.8268, 0.1622, 0.6239], ["C", 0.1645, 0.6667, 0.6102], ["C", 0.3279, 0.9965, 0.6105], ["C", 0.1626, 0.1666, 0.6105], ["C", 0.3319, 0.5006, 0.6111], ["C", 0.4965, 0.8313, 0.6129], ["C", 0.4958, 0.3305, 0.6128], ["C", 0.6646, 0.6641, 0.6132], ["C", 0.829, 0.9979, 0.6101], ["C", 0.662, 0.1645, 0.6101], ["C", 0.8304, 0.4971, 0.6102], ["C", 0.9956, 0.8322, 0.612], ["C", 0.995, 0.3311, 0.6105], ["Si", 0.1668, 0.667, 0.5676], ["Si", 0.3321, 0.9991, 0.5677], ["Si", 0.1661, 0.1667, 0.5676], ["Si", 0.3337, 0.5005, 0.5681], ["Si", 0.4991, 0.8325, 0.5686], ["Si", 0.4991, 0.3329, 0.5686], ["Si", 0.6664, 0.6661, 0.5689], ["Si", 0.8325, 0.9994, 0.5675], ["Si", 0.6656, 0.1663, 0.5674], ["Si", 0.8327, 0.4995, 0.5675], ["Si", 0.9989, 0.833, 0.5682], ["Si", 0.9989, 0.3329, 0.5675], ["C", 0.1667, 0.5, 0.5535], ["C", 0.3333, 0.8333, 0.5535], ["C", 0.1667, 1.0, 0.5535], ["C", 0.3333, 0.3333, 0.5535], ["C", 0.5, 0.6667, 0.5535], ["C", 0.5, 0.1667, 0.5535], ["C", 0.6667, 0.5, 0.5535], ["C", 0.8333, 0.8333, 0.5535], ["C", 0.6667, 1.0, 0.5535], ["C", 0.8333, 0.3333, 0.5535], ["C", 0.0, 0.6667, 0.5535], ["C", 0.0, 0.1667, 0.5535], ["Si", 0.1667, 0.5, 0.5103], ["Si", 0.3333, 0.8333, 0.5103], ["Si", 0.1667, 1.0, 0.5103], ["Si", 0.3333, 0.3333, 0.5103], ["Si", 0.5, 0.6667, 0.5103], ["Si", 0.5, 0.1667, 0.5103], ["Si", 0.6667, 0.5, 0.5103], ["Si", 0.8333, 0.8333, 0.5103], ["Si", 0.6667, 1.0, 0.5103], ["Si", 0.8333, 0.3333, 0.5103], ["Si", 0.0, 0.6667, 0.5103], ["Si", 0.0, 0.1667, 0.5103], ["C", 0.1667, 0.6667, 0.4959], ["C", 0.3333, 0.0, 0.4959], ["C", 0.1667, 0.1667, 0.4959], ["C", 0.3333, 0.5, 0.4959], ["C", 0.5, 0.8333, 0.4959], ["C", 0.5, 0.3333, 0.4959], ["C", 0.6667, 0.6667, 0.4959], ["C", 0.8333, 0.0, 0.4959], ["C", 0.6667, 0.1667, 0.4959], ["C", 0.8333, 0.5, 0.4959], ["C", 0.0, 0.8333, 0.4959], ["C", 0.0, 0.3333, 0.4959], ["Si", 0.1667, 0.6667, 0.4528], ["Si", 0.3333, 0.0, 0.4528], ["Si", 0.1667, 0.1667, 0.4528], ["Si", 0.3333, 0.5, 0.4528], ["Si", 0.5, 0.8333, 0.4528], ["Si", 0.5, 0.3333, 0.4528], ["Si", 0.6667, 0.6667, 0.4528], ["Si", 0.8333, 0.0, 0.4528], ["Si", 0.6667, 0.1667, 0.4528], ["Si", 0.8333, 0.5, 0.4528], ["Si", 0.0, 0.8333, 0.4528], ["Si", 0.0, 0.3333, 0.4528], ["C", 1.0, 0.5, 0.4386], ["C", 0.1667, 0.8333, 0.4386], ["C", 0.0, 0.0, 0.4386], ["C", 0.1667, 0.3333, 0.4386], ["C", 0.3333, 0.6667, 0.4386], ["C", 0.3333, 0.1667, 0.4386], ["C", 0.5, 0.5, 0.4386], ["C", 0.6667, 0.8333, 0.4386], ["C", 0.5, 1.0, 0.4386], ["C", 0.6667, 0.3333, 0.4386], ["C", 0.8333, 0.6667, 0.4386], ["C", 0.8333, 0.1667, 0.4386], ["Si", 1.0, 0.5, 0.3954], ["Si", 0.1667, 0.8333, 0.3954], ["Si", 0.0, 0.0, 0.3954], ["Si", 0.1667, 0.3333, 0.3954], ["Si", 0.3333, 0.6667, 0.3954], ["Si", 0.3333, 0.1667, 0.3954], ["Si", 0.5, 0.5, 0.3954], ["Si", 0.6667, 0.8333, 0.3954], ["Si", 0.5, 1.0, 0.3954], ["Si", 0.6667, 0.3333, 0.3954], ["Si", 0.8333, 0.6667, 0.3954], ["Si", 0.8333, 0.1667, 0.3954], ["C", 0.1667, 0.6667, 0.381], ["C", 0.3333, 0.0, 0.381], ["C", 0.1667, 0.1667, 0.381], ["C", 0.3333, 0.5, 0.381], ["C", 0.5, 0.8333, 0.381], ["C", 0.5, 0.3333, 0.381], ["C", 0.6667, 0.6667, 0.381], ["C", 0.8333, 0.0, 0.381], ["C", 0.6667, 0.1667, 0.381], ["C", 0.8333, 0.5, 0.381], ["C", 0.0, 0.8333, 0.381], ["C", 0.0, 0.3333, 0.381], ["H", 0.1667, 0.6667, 0.3566], ["H", 0.3333, 0.0, 0.3566], ["H", 0.1667, 0.1667, 0.3566], ["H", 0.3333, 0.5, 0.3566], ["H", 0.5, 0.8333, 0.3566], ["H", 0.5, 0.3333, 0.3566], ["H", 0.6667, 0.6667, 0.3566], ["H", 0.8333, 0.0, 0.3566], ["H", 0.6667, 0.1667, 0.3566], ["H", 0.8333, 0.5, 0.3566], ["H", 0.0, 0.8333, 0.3566], ["H", 0.0, 0.3333, 0.3566], ["Si", 0.0047, 0.5035, 0.0028], ["Si", 0.1656, 0.8325, 0.9989], ["Si", 0.0018, 0.9996, 0.9994], ["Si", 0.1694, 0.3406, 0.9987], ["Si", 0.3432, 0.6712, 0.9997], ["Si", 0.3295, 0.1596, 0.9988], ["Si", 0.5081, 0.5007, 0.9976], ["Si", 0.6717, 0.8376, 0.9999], ["Si", 0.5008, 1.0, 0.9999], ["Si", 0.6721, 0.3336, 0.0005], ["Si", 0.8367, 0.6675, 0.0016], ["Si", 0.8373, 0.1667, 0.0001], ["C", 0.1741, 0.6709, 0.0142], ["C", 0.3325, 0.9974, 0.0143], ["C", 0.1681, 0.1698, 0.0124], ["C", 0.3405, 0.5022, 0.013], ["C", 0.5055, 0.8368, 0.0144], ["C", 0.5002, 0.33, 0.0124], ["C", 0.6697, 0.6685, 0.0136], ["C", 0.8376, 0.0006, 0.0145], ["C", 0.6694, 0.1663, 0.0139], ["C", 0.8357, 0.5008, 0.0156], ["C", 0.0024, 0.8348, 0.0146], ["C", 0.0019, 0.3349, 0.0148], ["Si", 0.1689, 0.6683, 0.0574], ["Si", 0.3327, 0.999, 0.0572], ["Si", 0.1669, 0.1675, 0.0566], ["Si", 0.335, 0.5003, 0.0567], ["Si", 0.5009, 0.8339, 0.0574], ["Si", 0.4993, 0.3323, 0.0566], ["Si", 0.6668, 0.6671, 0.0571], ["Si", 0.8341, 0.9997, 0.0574], ["Si", 0.6671, 0.1665, 0.0572], ["Si", 0.8334, 0.4997, 0.0581], ["Si", 0.0004, 0.8338, 0.0575], ["Si", 0.0001, 0.3332, 0.0576], ["C", 0.1667, 0.5, 0.0717], ["C", 0.3333, 0.8333, 0.0717], ["C", 0.1667, 1.0, 0.0717], ["C", 0.3333, 0.3333, 0.0717], ["C", 0.5, 0.6667, 0.0717], ["C", 0.5, 0.1667, 0.0717], ["C", 0.6667, 0.5, 0.0717], ["C", 0.8333, 0.8333, 0.0717], ["C", 0.6667, 1.0, 0.0717], ["C", 0.8333, 0.3333, 0.0717], ["C", 0.0, 0.6667, 0.0717], ["C", 0.0, 0.1667, 0.0717], ["Si", 0.1667, 0.5, 0.1149], ["Si", 0.3333, 0.8333, 0.1149], ["Si", 0.1667, 1.0, 0.1149], ["Si", 0.3333, 0.3333, 0.1149], ["Si", 0.5, 0.6667, 0.1149], ["Si", 0.5, 0.1667, 0.1149], ["Si", 0.6667, 0.5, 0.1149], ["Si", 0.8333, 0.8333, 0.1149], ["Si", 0.6667, 1.0, 0.1149], ["Si", 0.8333, 0.3333, 0.1149], ["Si", 0.0, 0.6667, 0.1149], ["Si", 0.0, 0.1667, 0.1149], ["C", 0.1667, 0.6667, 0.1293], ["C", 0.3333, 0.0, 0.1293], ["C", 0.1667, 0.1667, 0.1293], ["C", 0.3333, 0.5, 0.1293], ["C", 0.5, 0.8333, 0.1293], ["C", 0.5, 0.3333, 0.1293], ["C", 0.6667, 0.6667, 0.1293], ["C", 0.8333, 0.0, 0.1293], ["C", 0.6667, 0.1667, 0.1293], ["C", 0.8333, 0.5, 0.1293], ["C", 0.0, 0.8333, 0.1293], ["C", 0.0, 0.3333, 0.1293], ["Si", 0.1667, 0.6667, 0.1723], ["Si", 0.3333, 0.0, 0.1723], ["Si", 0.1667, 0.1667, 0.1723], ["Si", 0.3333, 0.5, 0.1723], ["Si", 0.5, 0.8333, 0.1723], ["Si", 0.5, 0.3333, 0.1723], ["Si", 0.6667, 0.6667, 0.1723], ["Si", 0.8333, 0.0, 0.1723], ["Si", 0.6667, 0.1667, 0.1723], ["Si", 0.8333, 0.5, 0.1723], ["Si", 0.0, 0.8333, 0.1723], ["Si", 0.0, 0.3333, 0.1723], ["C", 1.0, 0.5, 0.1865], ["C", 0.1667, 0.8333, 0.1865], ["C", 0.0, 0.0, 0.1865], ["C", 0.1667, 0.3333, 0.1865], ["C", 0.3333, 0.6667, 0.1865], ["C", 0.3333, 0.1667, 0.1865], ["C", 0.5, 0.5, 0.1865], ["C", 0.6667, 0.8333, 0.1865], ["C", 0.5, 1.0, 0.1865], ["C", 0.6667, 0.3333, 0.1865], ["C", 0.8333, 0.6667, 0.1865], ["C", 0.8333, 0.1667, 0.1865], ["Si", 1.0, 0.5, 0.2297], ["Si", 0.1667, 0.8333, 0.2297], ["Si", 0.0, 0.0, 0.2297], ["Si", 0.1667, 0.3333, 0.2297], ["Si", 0.3333, 0.6667, 0.2297], ["Si", 0.3333, 0.1667, 0.2297], ["Si", 0.5, 0.5, 0.2297], ["Si", 0.6667, 0.8333, 0.2297], ["Si", 0.5, 1.0, 0.2297], ["Si", 0.6667, 0.3333, 0.2297], ["Si", 0.8333, 0.6667, 0.2297], ["Si", 0.8333, 0.1667, 0.2297], ["C", 0.1667, 0.6667, 0.2441], ["C", 0.3333, 0.0, 0.2441], ["C", 0.1667, 0.1667, 0.2441], ["C", 0.3333, 0.5, 0.2441], ["C", 0.5, 0.8333, 0.2441], ["C", 0.5, 0.3333, 0.2441], ["C", 0.6667, 0.6667, 0.2441], ["C", 0.8333, 0.0, 0.2441], ["C", 0.6667, 0.1667, 0.2441], ["C", 0.8333, 0.5, 0.2441], ["C", 0.0, 0.8333, 0.2441], ["C", 0.0, 0.3333, 0.2441], ["H", 0.1667, 0.6667, 0.2685], ["H", 0.3333, 0.0, 0.2685], ["H", 0.1667, 0.1667, 0.2685], ["H", 0.3333, 0.5, 0.2685], ["H", 0.5, 0.8333, 0.2685], ["H", 0.5, 0.3333, 0.2685], ["H", 0.6667, 0.6667, 0.2685], ["H", 0.8333, 0.0, 0.2685], ["H", 0.6667, 0.1667, 0.2685], ["H", 0.8333, 0.5, 0.2685], ["H", 0.0, 0.8333, 0.2685], ["H", 0.0, 0.3333, 0.2685], ["Ti", 0.7781, 0.4789, 0.6968], ["O", 0.3919, 0.5947, 0.7136], ["Ti", 0.1774, 0.3447, 0.9053], ["O", 0.985, 0.1737, 0.7062], ["Ti", 0.4929, 0.2556, 0.7812], ["O", 0.9028, 0.3836, 0.8741], ["O", 0.9201, 0.5722, 0.9188], ["O", 0.1197, 0.4807, 0.9147], ["O", 0.8475, 0.1572, 0.9633], ["O", 0.1079, 0.6463, 0.8709], ["O", 0.6867, 0.0026, 0.9113], ["O", 0.9875, 0.0209, 0.6621], ["Be", 0.4711, 0.1428, 0.8508], ["O", 0.5293, 0.6557, 0.9116], ["O", 0.3385, 0.9863, 0.7716], ["Be", 0.4368, 0.0977, 0.9482], ["Ti", 0.1411, 0.1812, 0.687], ["Be", 0.9828, 0.89, 0.8904], ["O", 0.5979, 0.4629, 0.7864], ["Be", 0.8145, 0.6448, 0.8481], ["O", 0.638, 0.0236, 0.7809], ["O", 0.9174, 0.2569, 0.7547], ["O", 0.1254, 0.0363, 0.8475], ["O", 0.1271, 0.7994, 0.7487], ["O", 0.8682, 0.6727, 0.7648], ["Be", 0.0023, 0.6603, 0.95], ["O", 0.8084, 0.1525, 0.6613], ["Be", 0.4558, 0.293, 0.8994], ["O", 0.6054, 0.4513, 0.9077], ["O", 0.4117, 0.8386, 0.9055], ["O", 0.8694, 0.5667, 0.8258], ["O", 0.3708, 0.7753, 0.7696], ["Be", 0.4132, 0.478, 0.6953], ["Be", 0.1423, 0.4868, 0.6763], ["O", 0.1357, 0.8232, 0.9608], ["O", 0.1138, 0.4552, 0.7116], ["Be", 0.1641, 0.9011, 0.78], ["O", 0.1515, 0.0378, 0.7148], ["O", 0.0203, 0.5259, 0.9655], ["O", 0.3947, 0.2146, 0.869], ["Be", 0.1633, 0.1594, 0.7792], ["O", 0.6505, 0.5878, 0.8453], ["O", 0.4828, 0.147, 0.8148], ["O", 0.4908, 0.4971, 0.6648], ["Be", 0.2531, 0.0563, 0.8765], ["O", 0.0191, 0.1805, 0.9162], ["O", 0.339, 0.8328, 0.7111], ["Be", 0.7461, 0.2353, 0.6781], ["O", 0.671, 0.4911, 0.7251], ["O", 0.3708, 0.6868, 0.9621], ["O", 0.8702, 0.1061, 0.8576], ["Be", 0.007, 0.5161, 0.8977], ["O", 0.1644, 0.3701, 0.9624], ["Be", 0.7106, 0.5466, 0.7589], ["O", 0.6777, 0.8537, 0.962], ["O", 0.9356, 0.785, 0.8618], ["Be", 0.9674, 0.3132, 0.7181], ["O", 0.3007, 0.6439, 0.6639], ["Ti", 0.8092, 0.9871, 0.6916], ["Ti", 0.0298, 0.3891, 0.7853], ["Be", 0.1018, 0.4596, 0.949], ["O", 0.8983, 0.3144, 0.8196], ["O", 0.3611, 0.9758, 0.8671], ["O", 0.0153, 0.5148, 0.6614], ["O", 0.6215, 0.2462, 0.7578], ["Ti", 0.5386, 0.6633, 0.8649], ["Ti", 0.5145, 0.7927, 0.9343], ["Be", 0.991, 0.6365, 0.7465], ["O", 0.5401, 0.5078, 0.9609], ["O", 0.1406, 0.9754, 0.9062], ["O", 0.6855, 0.3289, 0.6626], ["O", 0.4863, 0.0152, 0.6621], ["Be", 0.2489, 0.5026, 0.7316], ["O", 0.4703, 0.6048, 0.8136], ["Be", 0.1456, 0.9783, 0.943], ["Ti", 0.7183, 0.1465, 0.7482], ["Ti", 0.3273, 0.6293, 0.7978], ["O", 0.3103, 0.1179, 0.9614], ["O", 0.3075, 0.315, 0.7084], ["O", 0.3183, 0.226, 0.7642], ["Ti", 0.0548, 0.1636, 0.8414], ["O", 0.3766, 0.8078, 0.8256], ["O", 0.158, 0.3444, 0.6612], ["Be", 0.0177, 0.6678, 0.6758], ["O", 0.6827, 0.8526, 0.6637], ["Be", 0.9516, 0.6555, 0.7952], ["O", 0.6373, 0.8461, 0.8612], ["O", 0.4179, 0.1292, 0.7147], ["Be", 0.8154, 0.2256, 0.8543], ["O", 0.6855, 0.3426, 0.9628], ["O", 0.6916, 0.0261, 0.7166], ["O", 0.2258, 0.4816, 0.7673], ["Be", 0.317, 0.1887, 0.7274], ["O", 0.1534, 0.8192, 0.6635], ["O", 0.9598, 0.6191, 0.7106], ["Ti", 0.3038, 0.7639, 0.867], ["O", 0.3509, 0.3577, 0.9144], ["O", 0.9926, 0.5353, 0.774], ["Be", 0.4932, 0.498, 0.9263], ["Be", 0.0515, 0.8708, 0.8371], ["O", 0.6379, 0.1537, 0.8625], ["O", 0.8123, 0.3147, 0.7087], ["Be", 0.3671, 0.711, 0.6968], ["Ti", 0.3397, 0.9925, 0.6879], ["O", 0.1525, 0.5293, 0.8188], ["Ti", 0.0049, 0.8881, 0.7377], ["O", 0.0038, 0.9925, 0.9611], ["O", 0.0727, 0.9923, 0.7725], ["O", 0.4905, 0.0006, 0.9626], ["Ti", 0.8706, 0.0351, 0.9357], ["O", 0.0956, 0.2238, 0.8013], ["O", 0.8516, 0.8786, 0.7183], ["O", 0.8503, 0.6563, 0.964], ["O", 0.0834, 0.8073, 0.8086], ["O", 0.8575, 0.9125, 0.9021], ["Be", 0.5757, 0.5457, 0.8133], ["Be", 0.7718, 0.9661, 0.8799], ["Ti", 0.736, 0.4943, 0.9372], ["Ti", 0.4573, 0.9538, 0.7961], ["O", 0.2888, 0.1289, 0.6619], ["O", 0.1654, 0.3182, 0.8641], ["O", 0.8525, 0.6395, 0.6634], ["Ti", 0.5435, 0.046, 0.8956], ["Be", 0.2975, 0.8389, 0.7456], ["O", 0.3507, 0.6219, 0.8671], ["Ti", 0.9829, 0.4961, 0.8407], ["O", 0.4954, 0.163, 0.9169]]}, "definitions": "The barrier for holes is the channel's valence edge less the insulator's, and that for electrons is the insulator's conduction edge less the channel's. By our own rule, the glass's valence edge passes over one filled level for every 20 anions, which in oxides usually puts it 0.2 to 0.7 eV under the highest, and with nitrogen can put it further. Its conduction edge passes over up to as many empty levels that are spread over fewer than ten atoms.", "run_times": ["r²SCAN and HSE06 on the channel's crystal (8 atoms): 8 s on 16 vCPUs (Intel Xeon).", "melt, quench and vibrations of the glass with PET-MAD, 6 runs (120 atoms): 2,439 to 3,404 s each on 4 vCPUs (AMD EPYC).", "r²SCAN relaxation of the glass in the DFT code, 6 runs (120 atoms): 126 to 853 s each on 16 vCPUs (AMD EPYC, Intel Xeon).", "levels of the glass in the DFT code, once with HSE06 and twice with dielectric-dependent PBE0, 6 runs (120 atoms): 189 to 798 s each on 16 vCPUs (AMD EPYC, Intel Xeon).", "melt and quench of the insulator on the channel with PET-MAD, 10 runs (295 atoms): 785 to 1,847 s each on 16 vCPUs (AMD EPYC, Intel Xeon).", "r²SCAN relaxation of the stack in the DFT code, 10 runs (391 atoms): 169 to 336 s each on 16 vCPUs (AMD EPYC, Intel Xeon)."]}